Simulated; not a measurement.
{"material": "amorphous SiO₂/largely crystalline HfO₂ with an oxide layer of 50% La and 50% U", "family": "dipole layers between amorphous silica and largely crystalline hafnia", "design": {"dopant": "U", "codopant": "La", "share": 50}, "added_cations_1e14_per_cm2": {"La": 3.63, "U": 3.63}, "method": "Learned potentials made this structure. NEP89 quenched the two films, and PET-MAD relaxed them, and then, with every mass set to 25 u, melted the middle of the stack at 5000 K, held it at 3200 K for 4.5 ps, cooled it to 1400 K in 9 ps and then to 100 K, and relaxed it. r²SCAN at 500 eV (PAW, Γ point, dipole correction) then relaxed it for up to 12 steps, towards 0.12 eV/Å. Atoms tagged 0 stayed where the potentials put them, and those tagged 2 moved as one body. The undoped stacks' and crystalline oxides' values were calculated beforehand in the DFT code, with the same PAW files. A threshold shift is the vacuum step of a blank, which is the same stack with a layer of HfO₂, less this stack's.", "check_against_measurements": "This method missed its check: for six elements, differences between mean shifts were 0.32 V off, where 0.25 was allowed and predicting no change gives 0.44. That supports a large change's direction, and not its size. The other quantities are unchecked. No measured shift was compared for U.", "limits": "There is no silicon channel, gate metal or fixed charge, and the layer was put at the interface by hand. The potentials have no explicit long-range electrostatics. PET-MAD's energies favour large dipoles more than r²SCAN's do, so it probably exaggerates differences between layers. The slab's free faces can set its gap. The melt's height is fixed by an assumed volume for each oxide, which the added thickness mostly repeats.", "note": "This is one small glass. Its step scatters from glass to glass by 0.6 to 1.2 V, depending on the layer, so only the mean of many is a prediction. A state's shares are as the DFT code divides it among the atoms, and another division would give other shares.", "zero_of_the_shifts": "The blank only adds HfO₂ to HfO₂, which should shift nothing, yet its vacuum step lies 0.26 ± 0.05 V from that of the stack with no layer, for an unknown cause. So the zero of these shifts is unsure by about that much, and those from the blank were mostly more negative than the measured ones.", "threshold_shift_of_all_cells_V": {"mean": -0.339, "standard_error": 0.064, "cells": 125, "mean_from_the_stack_with_no_layer": -0.081}, "r2SCAN": {"vacuum_step_hafnia_less_silica_eV": -0.665, "slab_gap_eV": 1.454, "highest_filled_state_shares": {"O": 0.96, "Si": 0.0, "Hf": 0.04, "U": 0.0, "La": 0.0}, "lowest_empty_state_shares": {"O": 0.09, "Si": 0.0, "Hf": 0.0, "U": 0.9, "La": 0.0}, "threshold_shift_V": -0.069, "largest_force_left_eV_per_angstrom": 0.072, "dopants": {"La": {"effective_coordination_number": 5.29, "oxygen_bond_angstrom": 2.422, "share_of_its_oxygens_on_Si": 0.27, "share_of_its_oxygens_on_Hf": 0.59}, "U": {"effective_coordination_number": 4.6, "oxygen_bond_angstrom": 2.023, "share_of_its_oxygens_on_Si": 0.24, "share_of_its_oxygens_on_Hf": 0.52}}, "Si_O_Si_bridges": 41, "oxygens_on_one_Si": 14, "O_O_bonds": 0}, "structure_from_the_learned_potentials": {"cell_angstrom": [10.5, 10.5, 30.0], "elements": "O O Si O O O O O O O Si O O O Si Si O O Si Si O O Si Si O O Si O Si Si O Si Si Si Si Si O Si Si O Si O Si O O O O O Si O O O O O O Si O O O O O O O Si O O Si O O O O O O Hf Hf Hf O O O Hf O O O O O Hf O O O Hf Hf Hf O O O Hf O O O O O Hf O O O O O O O Hf O O O O Hf O Hf O O Hf Hf O O O Hf O O O O O Hf O Hf Hf Hf Hf O Hf O O O Hf O Hf O O U O O La U O O La O O O O La O La O U O O O O O O U", "tags": "10100010110100101111011010000011100011111111101011110000100000100001011122112221211122111112122221211212212122121111121221112222222111121112222111111111111111111111111111", "positions_angstrom": [[8.597, 8.868, 9.954], [10.096, 2.97, 5.984], [0.878, 9.901, 11.17], [10.276, 7.886, 8.107], [8.275, 9.634, 7.464], [0.673, 5.413, 7.225], [8.339, 5.151, 10.212], [6.567, 9.819, 5.319], [1.221, 6.303, 9.633], [2.356, 10.063, 11.83], [7.968, 6.648, 6.333], [3.436, 2.865, 18.643], [10.433, 0.871, 7.528], [6.603, 4.826, 8.325], [2.194, 5.002, 13.445], [10.237, 1.318, 5.974], [6.202, 4.045, 14.575], [9.315, 2.425, 13.082], [9.198, 1.548, 11.726], [1.569, 5.045, 10.555], [8.426, 7.992, 5.477], [3.564, 1.725, 10.877], [10.137, 3.355, 14.138], [3.906, 7.888, 7.883], [4.853, 7.453, 11.979], [9.047, 0.356, 5.349], [1.273, 0.52, 8.359], [5.052, 3.951, 6.503], [8.095, 9.594, 5.851], [8.754, 8.41, 8.415], [9.234, 4.66, 14.497], [5.32, 8.014, 10.524], [3.13, 2.576, 9.604], [2.573, 0.771, 5.819], [4.541, 2.48, 6.954], [5.128, 10.182, 5.984], [4.738, 0.22, 12.725], [2.789, 4.128, 19.444], [7.742, 9.411, 11.245], [0.211, 8.604, 11.802], [6.764, 5.411, 9.851], [1.195, 7.886, 17.496], [3.336, 0.786, 12.157], [2.761, 4.114, 9.988], [1.904, 5.692, 11.995], [2.347, 10.496, 7.255], [10.451, 2.399, 15.416], [4.578, 6.407, 7.734], [9.343, 3.904, 9.95], [0.208, 4.2, 10.763], [6.399, 6.985, 9.901], [8.774, 2.529, 10.522], [7.896, 7.128, 7.902], [5.435, 1.147, 6.666], [3.135, 2.264, 6.158], [9.962, 4.317, 6.946], [8.045, 0.438, 11.669], [4.354, 2.448, 8.56], [2.32, 7.533, 7.644], [6.473, 6.124, 5.976], [8.878, 5.3, 6.223], [1.109, 0.936, 5.139], [4.152, 8.329, 9.436], [0.96, 6.769, 8.119], [9.624, 3.639, 8.393], [4.681, 8.892, 6.869], [5.628, 5.337, 7.126], [1.785, 1.926, 8.982], [3.78, 10.468, 5.06], [0.119, 0.805, 11.538], [2.935, 9.271, 14.891], [1.049, 9.942, 9.536], [5.804, 5.635, 22.93], [7.059, 2.133, 24.511], [5.838, 7.36, 17.213], [0.56, 2.097, 20.792], [8.527, 5.637, 23.116], [5.805, 2.134, 22.929], [5.767, 0.384, 24.886], [7.721, 4.338, 15.89], [5.765, 7.39, 24.885], [2.116, 3.413, 20.73], [9.837, 0.478, 21.306], [2.912, 0.449, 17.45], [0.512, 3.886, 24.877], [9.644, 7.386, 23.404], [0.248, 0.251, 16.8], [7.572, 5.812, 20.246], [7.396, 6.089, 13.058], [2.142, 7.733, 15.71], [0.436, 9.173, 20.789], [7.061, 9.132, 24.511], [7.249, 9.44, 20.354], [3.28, 2.136, 23.125], [5.808, 9.131, 22.927], [9.642, 3.886, 23.403], [0.513, 0.385, 24.878], [5.89, 9.162, 16.327], [8.529, 9.135, 23.117], [0.022, 8.213, 15.239], [8.077, 7.905, 17.556], [4.391, 7.388, 23.415], [7.911, 8.575, 12.619], [8.209, 7.384, 24.934], [2.954, 3.886, 24.937], [9.82, 6.225, 19.049], [5.766, 3.888, 24.886], [9.681, 3.65, 21.214], [8.206, 3.886, 24.929], [1.804, 9.134, 24.511], [6.704, 5.617, 16.927], [0.512, 7.385, 24.878], [3.989, 9.308, 19.242], [7.825, 3.117, 19.246], [2.462, 6.922, 18.791], [7.536, 2.398, 16.384], [6.468, 0.585, 16.701], [0.555, 5.63, 22.921], [3.72, 7.176, 17.114], [1.805, 5.633, 24.51], [7.061, 5.636, 24.51], [9.549, 7.743, 21.266], [1.76, 0.452, 20.252], [3.88, 5.395, 19.598], [9.642, 0.386, 23.405], [3.277, 9.138, 23.125], [2.953, 0.386, 24.94], [3.278, 5.637, 23.124], [0.552, 2.134, 22.923], [8.208, 0.384, 24.932], [4.393, 0.386, 23.416], [9.856, 9.075, 19.098], [9.809, 8.971, 17.086], [8.243, 7.794, 19.637], [5.375, 9.0, 20.682], [4.394, 3.888, 23.414], [1.873, 7.906, 20.339], [9.498, 1.846, 17.151], [9.26, 4.076, 17.216], [0.554, 9.131, 22.923], [8.525, 2.135, 23.117], [1.806, 2.135, 24.509], [2.952, 7.386, 24.938], [5.628, 5.606, 20.743], [6.599, 0.558, 14.618], [2.944, 1.73, 13.412], [5.588, 5.554, 13.051], [4.731, 0.45, 21.156], [1.095, 3.823, 13.607], [2.044, 0.881, 15.399], [3.611, 0.81, 19.177], [4.646, 7.289, 21.383], [5.969, 7.449, 19.208], [5.668, 8.991, 13.869], [4.592, 1.734, 15.694], [6.17, 9.374, 10.794], [8.319, 0.12, 17.231], [5.83, 4.814, 11.04], [6.807, 1.779, 20.833], [3.73, 4.494, 13.443], [9.746, 7.199, 13.232], [5.658, 1.016, 18.546], [9.149, 4.508, 19.295], [5.327, 3.728, 21.134], [5.945, 2.635, 12.394], [1.685, 5.057, 18.661], [1.872, 6.173, 14.498], [10.378, 2.376, 18.896], [5.271, 6.753, 14.648], [5.291, 2.123, 13.972]]}, "structure_after_r2SCAN": {"cell_angstrom": [10.5, 10.5, 30.0], "elements": "O O Si O O O O O O O Si O O O Si Si O O Si Si O O Si Si O O Si O Si Si O Si Si Si Si Si O Si Si O Si O Si O O O O O Si O O O O O O Si O O O O O O O Si O O Si O O O O O O Hf Hf Hf O O O Hf O O O O O Hf O O O Hf Hf Hf O O O Hf O O O O O Hf O O O O O O O Hf O O O O Hf O Hf O O Hf Hf O O O Hf O O O O O Hf O Hf Hf Hf Hf O Hf O O O Hf O Hf O O U O O La U O O La O O O O La O La O U O O O O O O U", "tags": "10100010110100101111011010000011100011111111101011110000100000100001011122112221211122111112122221211212212122121111121221112222222111121112222111111111111111111111111111", "positions_angstrom": [[8.565, 8.848, 9.957], [10.096, 2.97, 5.984], [0.884, 9.864, 11.152], [10.276, 7.886, 8.107], [8.275, 9.634, 7.464], [0.673, 5.413, 7.225], [8.364, 5.111, 10.202], [6.567, 9.819, 5.319], [1.223, 6.288, 9.639], [2.363, 10.023, 11.811], [7.968, 6.648, 6.333], [3.355, 2.486, 18.508], [10.433, 0.871, 7.528], [6.603, 4.826, 8.325], [2.24, 4.858, 13.437], [10.237, 1.318, 5.974], [6.296, 3.88, 14.575], [9.326, 2.346, 13.106], [9.202, 1.486, 11.739], [1.574, 5.022, 10.552], [8.426, 7.992, 5.477], [3.529, 1.742, 10.917], [10.191, 3.203, 14.191], [3.906, 7.888, 7.883], [4.855, 7.282, 11.975], [9.047, 0.356, 5.349], [1.273, 0.52, 8.359], [5.052, 3.951, 6.503], [8.095, 9.594, 5.851], [8.754, 8.41, 8.415], [9.289, 4.483, 14.631], [5.317, 7.927, 10.547], [3.132, 2.567, 9.61], [2.573, 0.771, 5.819], [4.541, 2.48, 6.954], [5.128, 10.182, 5.984], [4.732, 0.168, 12.706], [2.784, 3.724, 19.407], [7.73, 9.339, 11.285], [0.208, 8.569, 11.784], [6.797, 5.374, 9.841], [1.2, 7.555, 17.531], [3.322, 0.755, 12.166], [2.778, 4.115, 9.969], [1.916, 5.607, 12.022], [2.347, 10.496, 7.255], [10.512, 2.192, 15.431], [4.578, 6.407, 7.734], [9.357, 3.854, 9.956], [0.228, 4.154, 10.755], [6.423, 6.938, 9.917], [8.785, 2.481, 10.54], [7.896, 7.128, 7.902], [5.435, 1.147, 6.666], [3.135, 2.264, 6.158], [9.962, 4.317, 6.946], [8.06, 0.36, 11.707], [4.354, 2.448, 8.56], [2.32, 7.533, 7.644], [6.473, 6.124, 5.976], [8.878, 5.3, 6.223], [1.109, 0.936, 5.139], [4.171, 8.292, 9.447], [0.96, 6.769, 8.119], [9.624, 3.639, 8.393], [4.681, 8.892, 6.869], [5.628, 5.337, 7.126], [1.788, 1.922, 8.984], [3.78, 10.468, 5.06], [0.129, 0.763, 11.532], [2.994, 9.062, 14.913], [1.05, 9.923, 9.52], [5.836, 5.201, 22.954], [7.091, 1.699, 24.536], [5.881, 7.12, 17.226], [0.586, 1.662, 20.815], [8.559, 5.203, 23.141], [5.837, 1.699, 22.953], [5.799, -0.05, 24.91], [7.767, 4.092, 15.968], [5.797, 6.956, 24.91], [2.18, 2.933, 20.691], [9.867, 0.058, 21.329], [2.996, -0.018, 17.503], [0.544, 3.451, 24.902], [9.676, 6.951, 23.428], [0.283, -0.015, 16.81], [7.592, 5.465, 20.273], [7.487, 5.844, 12.93], [2.176, 7.527, 15.755], [0.454, 8.752, 20.818], [7.093, 8.698, 24.536], [7.254, 9.102, 20.399], [3.312, 1.702, 23.15], [5.84, 8.696, 22.952], [9.674, 3.451, 23.428], [0.545, -0.05, 24.903], [5.893, 8.931, 16.312], [8.561, 8.7, 23.142], [0.062, 7.998, 15.257], [8.068, 7.669, 17.536], [4.423, 6.954, 23.44], [7.896, 8.461, 12.635], [8.241, 6.949, 24.958], [2.986, 3.451, 24.962], [9.727, 5.923, 18.94], [5.798, 3.453, 24.911], [9.717, 3.238, 21.241], [8.238, 3.451, 24.954], [1.836, 8.7, 24.535], [6.712, 5.358, 16.967], [0.544, 6.951, 24.903], [4.034, 8.953, 19.276], [7.766, 2.858, 19.313], [2.473, 6.546, 18.785], [7.555, 2.143, 16.392], [6.466, 0.339, 16.693], [0.587, 5.195, 22.946], [3.743, 6.912, 17.118], [1.837, 5.199, 24.534], [7.093, 5.201, 24.535], [9.562, 7.333, 21.254], [1.783, 0.034, 20.25], [3.896, 4.972, 19.562], [9.674, -0.048, 23.43], [3.309, 8.704, 23.15], [2.985, -0.048, 24.965], [3.31, 5.203, 23.148], [0.584, 1.699, 22.948], [8.24, -0.05, 24.957], [4.425, -0.048, 23.441], [9.867, 8.735, 19.121], [9.829, 8.704, 17.12], [8.248, 7.461, 19.634], [5.397, 8.596, 20.731], [4.426, 3.454, 23.438], [1.902, 7.511, 20.334], [9.511, 1.564, 17.151], [9.28, 3.757, 17.324], [0.586, 8.696, 22.948], [8.557, 1.7, 23.141], [1.838, 1.701, 24.534], [2.984, 6.951, 24.963], [5.638, 5.175, 20.752], [6.587, 0.375, 14.595], [2.96, 1.628, 13.488], [5.674, 5.345, 12.999], [4.755, 0.054, 21.179], [1.126, 3.698, 13.612], [2.123, 0.681, 15.502], [3.641, 0.45, 19.229], [4.68, 6.858, 21.389], [6.014, 7.126, 19.214], [5.518, 8.838, 13.87], [4.652, 1.525, 15.757], [6.147, 9.286, 10.881], [8.329, -0.143, 17.224], [5.848, 4.717, 10.984], [6.88, 1.37, 20.86], [3.786, 4.345, 13.403], [9.739, 7.144, 13.212], [5.661, 0.69, 18.576], [9.196, 4.183, 19.386], [5.319, 3.314, 21.164], [5.914, 2.568, 12.42], [1.629, 4.689, 18.737], [2.003, 5.98, 14.556], [10.334, 1.997, 18.95], [5.429, 6.539, 14.592], [5.32, 1.981, 14.006]]}, "run_times": ["melt and quench of 2 cells with the learned potential PET-MAD, 64 runs (170 atoms): 2,102 to 7,234 s each on 4 vCPUs (AMD EPYC, Intel Xeon).", "r²SCAN relaxation, 128 runs (170 atoms): 391 to 4,549 s each on 16 vCPUs (AMD EPYC, Intel Xeon).", "HSE06 single point, 4 runs (170 atoms): 601 to 2,364 s each on 16 vCPUs (AMD EPYC, Intel Xeon)."]}